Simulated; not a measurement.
{"formula": "Rb3BP2", "space_group": "C2/c", "property": "dielectric response", "method": {"name": "r²SCAN perturbation theory for the field, and r²SCAN+rVV10 finite displacements for the vibrations, at 0 K", "program": "dft", "known_error": "In our tests against measurements, in r²SCAN, electronic permittivities of main-group and closed-shell compounds were typically 4% too high (65 crystals), and static ones under 20 were 4% off (85, mostly measured at room temperature)."}, "notes": ["The indices and the reflectance, at normal incidence, hold well below the gap and above the vibrations, and the polarisability is by Clausius and Mossotti's relation. A single permittivity is a mean over directions, and the single index and the reflectance follow from the mean electronic permittivity. The principal indices are listed lowest first, and the birefringence is their spread.", "Tensors have x along a and y in the plane of a and b, and a Born tensor is that of the atom at its site's listed position, with a row for each direction of the field. An element's sites are numbered in the structure's order.", "The listed frequencies are harmonic, at Γ and transverse, with each degenerate set given once. Stability away from Γ wasn't calculated.", "The remaining notes are on the crystal's structure and ground state.", "The gap in r²SCAN+rVV10 is typically 20 to 30% too narrow, by our tests."], "structure": {"cell": {"a": 9.472, "b": 9.154, "c": 9.412, "beta": 110.79}, "sites": [["Rb", "4e", 0, 0.1545, 0.25], ["Rb", "8f", 0.2069, 0.4493, 0.9836], ["B", "4e", 0, 0.7829, 0.25], ["P", "8f", 0.1221, 0.22, 0.6447]], "relaxed_in": "r²SCAN+rVV10", "starting_structure": "a measured one from the Crystallography Open Database"}, "values": {"static_permittivity": 7.81, "electronic_permittivity": 4.01, "ionic_permittivity": 3.79, "refractive_index": 2.0, "principal_refractive_indices": [1.851, 1.857, 2.272], "birefringence": 0.421, "reflectance_below_the_gap": 0.112, "electronic_polarisability_Å3_per_formula_unit": 22.8, "static_permittivity_tensor": [[9.56, 0, -1.27], [0, 6.83, 0], [-1.27, 0, 7.03]], "electronic_permittivity_tensor": [[4.7, 0, -0.76], [0, 3.43, 0], [-0.76, 0, 3.91]], "born_charges_e": [{"site": "Rb1", "mean": 1.2, "tensor": [[1.26, 0, -0.11], [0, 1.09, 0], [-0.07, 0, 1.24]]}, {"site": "Rb2", "mean": 1.04, "tensor": [[0.97, 0.05, 0.11], [0.04, 1.12, 0.06], [0.1, 0.07, 1.03]]}, {"site": "B", "mean": 0.69, "tensor": [[2.47, 0, -2.03], [0, -0.85, 0], [-2.02, 0, 0.45]]}, {"site": "P", "mean": -1.99, "tensor": [[-2.84, -0.09, 0.96], [-0.03, -1.24, -0.01], [0.95, 0.02, -1.87]]}], "infrared_active_frequencies_cm-1": [51, 55, 67, 72, 85, 92, 97, 118, 127, 131, 134, 381, 396, 501, 1131], "permittivity_that_each_adds": [0.04, 0.09, 0.04, 0.18, 0.51, 0.1, 0.65, 0.15, 0.52, 0.7, 0.65, 0.02, 0.01, 0.0, 0.13], "other_optical_frequencies_cm-1": [49, 51, 58, 64, 67, 72, 72, 87, 87, 108, 109, 130, 133, 141, 379, 393, 502, 1136], "highest_polar_longitudinal_frequency_cm-1": 1172}, "ground_state": {"method": "r²SCAN+rVV10", "program": "dft", "energy_above_hull_meV_per_atom": 0, "magnetic_order": "none"}, "notes_on_the_results": {"notes": ["Of the 3.79 that the ions add to the mean permittivity, 0.70 comes from the vibration at 131 cm⁻¹ (kinetic energy 72% P and 25% Rb), 0.65 from that at 134 cm⁻¹ (64% P and 32% Rb) and 0.65 from that at 97 cm⁻¹ (63% Rb and 32% P). The lowest vibration that adds 0.1 or more is at 72 cm⁻¹ (94% Rb), and adds 0.18. The polar vibrations' mean frequency, weighted by what each adds and taken over inverse squares, is 104 cm⁻¹.", "The lowest optical vibration's kinetic energy is 94% Rb, and the highest one's 85% B and 15% P.", "The structure's symmetry forbids piezoelectricity."]}, "run_times": {"this_property": ["r²SCAN+rVV10 finite-difference Γ-point phonons with their ground state (12 atoms, 45 k-points): 68 s on 16 vCPUs (AMD EPYC).", "r²SCAN DFPT permittivity and Born charges with their ground state (12 atoms, 45 k-points, further k-points of its own for the field's response): 33 s on 16 vCPUs (AMD EPYC).", "Together these used 27 vCPU-minutes."]}}